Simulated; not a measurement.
{"material": "amorphous SiO₂/largely crystalline HfO₂ with an oxide layer of 75% Pb and 25% Sr", "family": "dipole layers between amorphous silica and largely crystalline hafnia", "design": {"dopant": "Pb", "codopant": "Sr", "share": 25}, "added_cations_1e14_per_cm2": {"Pb": 5.44, "Sr": 1.81}, "method": "Learned potentials made this structure. NEP89 quenched the two films, and PET-MAD relaxed them, and then, with every mass set to 25 u, melted the middle of the stack at 5000 K, held it at 3200 K for 4.5 ps, cooled it to 1400 K in 9 ps and then to 100 K, and relaxed it. r²SCAN at 500 eV (PAW, Γ point, dipole correction) then relaxed it for up to 12 steps, towards 0.12 eV/Å. Atoms tagged 0 stayed where the potentials put them, and those tagged 2 moved as one body. The undoped stacks' and crystalline oxides' values were calculated beforehand in the DFT code, with the same PAW files. A threshold shift is the vacuum step of a blank, which is the same stack with a layer of HfO₂, less this stack's.", "check_against_measurements": "This method missed its check: for six elements, differences between mean shifts were 0.32 V off, where 0.25 was allowed and predicting no change gives 0.44. That supports a large change's direction, and not its size. The other quantities are unchecked. No measured shift was compared for Pb. Measured with Sr alone, in other stacks: the most negative of five caps of unknown dose (Kirsch et al., Applied Physics Letters, 2008), whose shifts were 0.25 to 0.6 V in size (Sivasubramani et al., VLSI Symposium 2007).", "limits": "There is no silicon channel, gate metal or fixed charge, and the layer was put at the interface by hand. The potentials have no explicit long-range electrostatics. PET-MAD's energies favour large dipoles more than r²SCAN's do, so it probably exaggerates differences between layers. The slab's free faces can set its gap. The melt's height is fixed by an assumed volume for each oxide, which the added thickness mostly repeats.", "note": "This is one small glass. Its step scatters from glass to glass by 0.6 to 1.2 V, depending on the layer, so only the mean of many is a prediction. A state's shares are as the DFT code divides it among the atoms, and another division would give other shares.", "zero_of_the_shifts": "The blank only adds HfO₂ to HfO₂, which should shift nothing, yet its vacuum step lies 0.26 ± 0.05 V from that of the stack with no layer, for an unknown cause. So the zero of these shifts is unsure by about that much, and those from the blank were mostly more negative than the measured ones.", "threshold_shift_of_all_cells_V": {"mean": -1.01, "standard_error": 0.082, "cells": 128, "mean_from_the_stack_with_no_layer": -0.745}, "r2SCAN": {"vacuum_step_hafnia_less_silica_eV": -0.406, "slab_gap_eV": 2.981, "highest_filled_state_shares": {"O": 0.73, "Si": 0.01, "Hf": 0.03, "Sr": 0.0, "Pb": 0.24}, "lowest_empty_state_shares": {"O": 0.39, "Si": 0.01, "Hf": 0.05, "Sr": 0.0, "Pb": 0.55}, "threshold_shift_V": -0.56, "largest_force_left_eV_per_angstrom": 0.108, "dopants": {"Pb": {"effective_coordination_number": 3.9, "oxygen_bond_angstrom": 2.376, "share_of_its_oxygens_on_Si": 0.28, "share_of_its_oxygens_on_Hf": 0.72}, "Sr": {"effective_coordination_number": 5.04, "oxygen_bond_angstrom": 2.567, "share_of_its_oxygens_on_Si": 0.2, "share_of_its_oxygens_on_Hf": 0.9}}, "Si_O_Si_bridges": 46, "oxygens_on_one_Si": 4, "O_O_bonds": 0}, "HSE06_on_that_structure": {"vacuum_step_hafnia_less_silica_eV": -0.477, "slab_gap_eV": 3.648}, "structure_from_the_learned_potentials": {"cell_angstrom": [10.5, 10.5, 30.0], "elements": "O Si Si Si O O O Si O O O O O O O Si O O Si Si O O Si O O Si O O Si O Si O Si O Si O O O Si O O O O O Si Si O O O Si O O O O Si O O Si O O O O O Si O Si O Si Si Si O O O O Hf O O O Hf Hf O Hf O Hf Hf O O Hf O O O O Hf O O O O Hf Hf O O O Hf O O Hf O O O O Hf O Hf Hf O O Hf Hf Hf O O O O O O O O O Hf O O Hf Hf Hf Hf O O O O Hf O O O O Sr O O O O Pb O O Pb Sr O Pb Pb Pb Pb O", "tags": "0001010110010101001110110111000101111000000100001001010101111010110001011212121111122222121211121222222211212221121212112122121111212212112221111111111111111111", "positions_angstrom": [[7.743, 0.365, 5.816], [9.655, 6.299, 8.435], [7.18, 1.645, 6.691], [9.01, 5.765, 11.461], [1.966, 5.513, 6.018], [2.958, 4.004, 10.027], [10.245, 7.582, 7.65], [2.405, 9.355, 10.589], [9.829, 2.154, 13.483], [6.762, 8.245, 5.622], [7.498, 1.3, 8.269], [2.176, 0.412, 11.057], [8.402, 5.485, 7.784], [6.141, 9.259, 12.451], [0.429, 5.288, 8.356], [9.403, 0.604, 13.792], [3.124, 0.401, 7.043], [3.268, 7.054, 7.78], [10.255, 9.362, 11.648], [3.68, 5.157, 10.95], [7.445, 5.989, 11.85], [9.973, 4.476, 6.065], [6.031, 5.665, 12.631], [5.074, 6.994, 12.638], [5.882, 6.712, 7.609], [1.214, 5.759, 12.904], [8.776, 8.693, 11.737], [7.231, 10.266, 10.376], [1.796, 0.036, 7.912], [5.55, 1.588, 6.492], [4.544, 6.226, 8.367], [1.098, 8.545, 11.237], [3.195, 3.532, 8.459], [9.261, 6.441, 9.998], [10.342, 3.232, 12.363], [9.402, 0.308, 15.363], [10.241, 6.356, 12.39], [1.057, 1.199, 8.807], [6.973, 10.341, 8.818], [4.412, 6.795, 5.482], [4.245, 4.676, 7.985], [9.366, 8.758, 5.63], [4.045, 2.17, 8.568], [4.95, 4.636, 11.871], [7.913, 9.271, 6.211], [8.308, 4.665, 6.387], [7.144, 5.593, 5.583], [2.264, 9.379, 8.958], [0.608, 2.508, 11.145], [2.872, 6.86, 6.203], [5.365, 10.351, 8.46], [4.41, 6.28, 9.978], [7.734, 9.245, 7.86], [3.77, 8.828, 11.234], [6.051, 6.814, 5.997], [10.101, 0.123, 10.635], [7.751, 3.126, 6.361], [7.522, 9.764, 11.87], [0.008, 10.046, 13.131], [3.995, 9.046, 13.922], [1.599, 6.464, 14.281], [1.903, 3.441, 7.447], [6.328, 5.281, 14.159], [0.908, 4.65, 6.924], [2.448, 5.799, 11.821], [4.687, 8.551, 12.571], [0.64, 10.018, 6.941], [0.274, 8.526, 6.45], [4.538, 0.976, 7.61], [0.863, 1.132, 10.399], [1.712, 7.989, 5.812], [8.038, 0.376, 12.937], [0.364, 5.594, 18.262], [2.118, 5.835, 22.696], [10.424, 2.329, 20.442], [10.091, 2.34, 22.49], [5.973, 7.589, 20.773], [2.118, 9.336, 22.699], [4.683, 2.326, 20.315], [4.64, 5.755, 20.478], [1.094, 2.205, 18.857], [7.307, 4.288, 19.158], [5.734, 9.492, 18.905], [3.584, 9.334, 24.097], [6.248, 0.591, 22.995], [7.364, 2.342, 22.697], [4.836, 5.84, 22.512], [6.248, 7.589, 22.995], [7.455, 3.842, 17.17], [4.879, 0.588, 24.469], [0.351, 7.617, 20.583], [7.694, 4.091, 24.513], [10.173, 9.529, 20.218], [0.869, 0.505, 20.909], [6.139, 4.098, 20.893], [7.361, 9.341, 22.7], [3.138, 10.242, 16.463], [3.584, 2.334, 24.097], [8.841, 2.34, 24.077], [10.133, 7.59, 24.444], [7.693, 0.592, 24.512], [10.089, 5.839, 22.49], [3.583, 5.834, 24.094], [4.836, 9.34, 22.514], [8.937, 0.843, 20.309], [9.116, 9.436, 17.054], [2.436, 7.584, 24.513], [7.736, 7.933, 16.987], [2.436, 4.085, 24.512], [4.879, 7.586, 24.47], [1.004, 0.585, 22.978], [5.959, 0.587, 20.924], [10.182, 5.735, 20.05], [1.004, 4.084, 22.975], [4.458, 4.145, 16.466], [2.436, 0.584, 24.518], [7.266, 0.375, 19.348], [8.841, 5.838, 24.077], [2.421, 0.723, 18.177], [8.287, 6.129, 19.264], [10.134, 4.086, 24.446], [0.765, 4.167, 20.89], [10.132, 0.589, 24.445], [4.879, 4.088, 24.471], [3.488, 7.327, 20.124], [4.837, 2.341, 22.514], [10.311, 8.131, 16.17], [9.122, 3.604, 19.562], [4.349, 9.353, 20.386], [4.009, 2.064, 18.196], [2.119, 2.333, 22.699], [6.629, 7.588, 18.67], [1.003, 7.586, 22.975], [8.84, 9.339, 24.077], [5.641, 2.717, 16.971], [7.363, 5.84, 22.698], [7.875, 0.631, 17.464], [0.17, 10.084, 18.274], [7.694, 7.589, 24.512], [6.248, 4.09, 22.996], [10.089, 9.339, 22.49], [3.486, 0.747, 20.311], [8.377, 9.046, 19.224], [5.786, 5.678, 18.825], [9.743, 2.21, 17.013], [2.797, 9.402, 18.999], [0.883, 4.166, 13.178], [3.617, 4.062, 20.101], [5.256, 1.476, 15.556], [2.706, 7.534, 17.976], [1.736, 2.021, 16.502], [6.351, 2.328, 19.007], [2.376, 3.98, 17.877], [9.203, 6.083, 16.517], [4.984, 7.565, 17.304], [1.503, 8.665, 14.785], [4.554, 6.035, 15.358], [5.309, 9.56, 15.887], [3.055, 1.423, 14.833], [9.207, 4.14, 11.644]]}, "structure_after_r2SCAN": {"cell_angstrom": [10.5, 10.5, 30.0], "elements": "O Si Si Si O O O Si O O O O O O O Si O O Si Si O O Si O O Si O O Si O Si O Si O Si O O O Si O O O O O Si Si O O O Si O O O O Si O O Si O O O O O Si O Si O Si Si Si O O O O Hf O O O Hf Hf O Hf O Hf Hf O O Hf O O O O Hf O O O O Hf Hf O O O Hf O O Hf O O O O Hf O Hf Hf O O Hf Hf Hf O O O O O O O O O Hf O O Hf Hf Hf Hf O O O O Hf O O O O Sr O O O O Pb O O Pb Sr O Pb Pb Pb Pb O", "tags": "0001010110010101001110110111000101111000000100001001010101111010110001011212121111122222121211121222222211212221121212112122121111212212112221111111111111111111", "positions_angstrom": [[7.743, 0.365, 5.816], [9.655, 6.299, 8.435], [7.18, 1.645, 6.691], [8.978, 5.845, 11.442], [1.966, 5.513, 6.018], [2.978, 4.003, 10.031], [10.245, 7.582, 7.65], [2.346, 9.371, 10.595], [9.658, 2.276, 13.414], [6.762, 8.245, 5.622], [7.498, 1.3, 8.269], [2.1, 0.426, 11.061], [8.402, 5.485, 7.784], [6.044, 9.295, 12.489], [0.429, 5.288, 8.356], [9.229, 0.729, 13.699], [3.124, 0.401, 7.043], [3.268, 7.054, 7.78], [10.18, 9.417, 11.653], [3.695, 5.165, 10.957], [7.421, 6.099, 11.829], [9.973, 4.476, 6.065], [6.022, 5.749, 12.641], [5.012, 7.036, 12.582], [5.882, 6.712, 7.609], [1.204, 5.758, 12.87], [8.714, 8.722, 11.806], [7.172, 10.195, 10.362], [1.796, 0.036, 7.912], [5.55, 1.588, 6.492], [4.544, 6.226, 8.367], [1.033, 8.591, 11.275], [3.195, 3.532, 8.459], [9.25, 6.51, 9.978], [10.25, 3.287, 12.28], [9.049, 0.446, 15.247], [10.23, 6.387, 12.375], [1.057, 1.199, 8.807], [6.973, 10.341, 8.818], [4.412, 6.795, 5.482], [4.245, 4.676, 7.985], [9.366, 8.758, 5.63], [4.045, 2.17, 8.568], [4.97, 4.675, 11.89], [7.913, 9.271, 6.211], [8.308, 4.665, 6.387], [7.144, 5.593, 5.583], [2.264, 9.379, 8.958], [0.477, 2.511, 11.077], [2.872, 6.86, 6.203], [5.365, 10.351, 8.46], [4.42, 6.277, 9.97], [7.734, 9.245, 7.86], [3.744, 8.842, 11.144], [6.051, 6.814, 5.997], [10.032, 0.106, 10.558], [7.751, 3.126, 6.361], [7.422, 9.761, 11.875], [-0.101, 10.208, 13.094], [3.738, 9.055, 13.792], [1.605, 6.416, 14.258], [1.903, 3.441, 7.447], [6.375, 5.461, 14.172], [0.908, 4.65, 6.924], [2.447, 5.815, 11.795], [4.578, 8.583, 12.532], [0.64, 10.018, 6.941], [0.274, 8.526, 6.45], [4.538, 0.976, 7.61], [0.795, 1.129, 10.38], [1.712, 7.989, 5.812], [7.911, 0.487, 12.798], [-0.461, 5.62, 17.883], [1.399, 5.978, 22.422], [9.753, 2.471, 20.173], [9.372, 2.483, 22.215], [5.285, 7.756, 20.504], [1.4, 9.479, 22.424], [3.998, 2.48, 20.038], [3.942, 5.873, 20.21], [0.36, 2.316, 18.544], [6.618, 4.436, 18.907], [5.094, 9.65, 18.626], [2.866, 9.477, 23.822], [5.53, 0.734, 22.72], [6.646, 2.486, 22.422], [4.118, 5.984, 22.238], [5.53, 7.732, 22.72], [6.777, 3.993, 16.921], [4.161, 0.731, 24.194], [-0.342, 7.725, 20.278], [6.976, 4.234, 24.239], [9.492, 9.642, 19.964], [0.182, 0.64, 20.633], [5.439, 4.238, 20.62], [6.643, 9.484, 22.425], [2.474, 10.441, 16.188], [2.866, 2.477, 23.822], [8.123, 2.482, 23.803], [9.415, 7.733, 24.169], [6.974, 0.735, 24.238], [9.371, 5.982, 22.215], [2.865, 5.978, 23.82], [4.118, 9.483, 22.239], [8.27, 0.993, 20.012], [8.521, 9.526, 16.807], [1.718, 7.727, 24.238], [7.04, 8.082, 16.739], [1.718, 4.228, 24.238], [4.161, 7.729, 24.195], [0.286, 0.728, 22.703], [5.268, 0.72, 20.638], [9.49, 5.834, 19.707], [0.286, 4.227, 22.7], [3.774, 4.339, 16.154], [1.717, 0.727, 24.243], [6.608, 0.536, 19.055], [8.123, 5.981, 23.802], [1.75, 0.881, 17.917], [7.566, 6.28, 19.05], [9.416, 4.229, 24.171], [0.084, 4.307, 20.603], [9.413, 0.732, 24.17], [4.161, 4.231, 24.196], [2.798, 7.468, 19.901], [4.119, 2.484, 22.239], [9.562, 8.188, 15.758], [8.412, 3.763, 19.362], [3.704, 9.525, 20.109], [3.323, 2.25, 17.912], [1.4, 2.476, 22.424], [5.988, 7.726, 18.458], [0.285, 7.729, 22.7], [8.122, 9.482, 23.802], [4.942, 2.917, 16.697], [6.645, 5.983, 22.423], [7.287, 0.731, 17.18], [-0.432, 10.094, 18.024], [6.976, 7.732, 24.237], [5.53, 4.233, 22.721], [9.371, 9.482, 22.215], [2.798, 0.912, 20.014], [7.708, 9.177, 18.979], [5.093, 5.817, 18.555], [9.056, 2.44, 16.76], [2.204, 9.552, 18.69], [0.846, 4.167, 13.071], [2.93, 4.202, 19.846], [4.615, 1.679, 15.284], [2.057, 7.626, 17.793], [1.088, 2.221, 16.205], [5.678, 2.463, 18.725], [1.677, 4.13, 17.497], [8.257, 6.152, 16.02], [4.276, 7.718, 17.102], [1.072, 8.618, 14.828], [4.205, 6.266, 15.171], [4.731, 9.783, 15.807], [2.429, 1.585, 14.549], [9.139, 4.219, 11.568]]}, "run_times": ["melt and quench of 2 cells with the learned potential PET-MAD, 64 runs (160 atoms): 2,044 to 4,398 s each on 4 vCPUs (AMD EPYC, Intel Xeon).", "r²SCAN relaxation, 128 runs (160 atoms): 132 to 1,260 s each on 16 vCPUs (AMD EPYC, Intel Xeon).", "HSE06 single point, 4 runs (160 atoms): 402 to 963 s each on 16 vCPUs (AMD EPYC, Intel Xeon)."]}